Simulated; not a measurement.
{"formula": "RbY(SeO4)2", "space_group": "P-3", "property": "Bader charges", "method": {"name": "r²SCAN, with Bader's analysis of the density", "program": "our DFT code", "known_error": "In our tests on over 100 crystals, our DFT code's and VASP's mean charges of an element differed by 0.01 e in the median, and by about 0.3 e at most, in perchlorates, where our DFT code's match a calculation with all the electrons."}, "notes": ["Sites are numbered by element in the order of the structure's list, and are given only where an element's atoms differ by 0.05 e or more.", "A Bader charge is not an oxidation state: in a salt it's usually smaller, and in an alloy it also counts how the atoms share the space.", "Our own script averages the atoms' charges, and gives any maximum of the density on a bond between two like atoms of a non-metal or metalloid to those atoms.", "The remaining notes are on the crystal's structure and ground state.", "The gap in r²SCAN is typically 20 to 30% too narrow, by our tests."], "caution": "The crystal's structure or ground state is in some doubt; see the notes after the results.", "structure": {"cell": {"a": 5.402, "c": 8.456}, "sites": [["Rb", "1a", 0, 0, 0], ["Y", "1b", 0, 0, 0.5], ["Se", "2d", "1/3", "2/3", 0.2669], ["O", "2d", "1/3", "2/3", 0.0761], ["O", "6g", 0.078, 0.3575, 0.3358]], "relaxed_in": "r²SCAN", "starting_structure": "a calculated one from the Alexandria database"}, "values": {"mean_charges_e": {"Rb": 0.91, "Y": 2.37, "Se": 3.02, "O": -1.17}, "charges_of_unlike_sites_e": {"O1": -1.09, "O2": -1.19}, "mean_basin_volumes_Å3": {"Rb": 27.8, "Y": 12.6, "Se": 8.5, "O": 18.6}}, "ground_state": {"method": "r²SCAN", "program": "our DFT code", "energy_above_hull_meV_per_atom": 14, "magnetic_order": "none"}, "notes_on_the_results": {"notes": ["The basins leave out 4% of the cell, where the density is under 0.001 electrons per bohr³.", "The remaining notes are on the crystal's structure and ground state.", "The crystal lies 14 meV per atom above another structure of this formula, one built by analogy with a form of RbLuS₂O₈, in space group P2/c."]}, "run_times": {"this_property": ["Our DFT code, r²SCAN single point with Bader charges (12 atoms, 192 k-points): 20 s on 4 vCPUs (Intel Xeon)."]}}